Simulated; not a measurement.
{"formula": "MgFeRh", "space_group": "P4/nmm", "property": "Bader charges", "method": {"name": "r²SCAN, with Bader's analysis of the density", "program": "our DFT code", "known_error": "In our tests on over 100 crystals, our DFT code's and VASP's mean charges of an element differed by 0.01 e in the median, and by about 0.3 e at most, in perchlorates, where our DFT code's match a calculation with all the electrons."}, "notes": ["A Bader charge is not an oxidation state: in a salt it's usually smaller, and in an alloy it also counts how the atoms share the space.", "Our own script averages the atoms' charges, and gives any maximum of the density on a bond between two like atoms of a non-metal or metalloid to those atoms.", "Electrons between the atoms, as in an electride, count as an atom's unless the density has a maximum there.", "The remaining notes are on the crystal's structure and ground state.", "r²SCAN puts the magnetic metals Cr, Fe and Co too low in energy beside many of their compounds, so one that has been made can seem unstable, most of all where that element is among its competing phases.", "r²SCAN can give a metal moments that are too large, or that the real one lacks, and can choose the wrong order."], "values": {"mean_charges_e": {"Mg": 1.41, "Fe": 0.39, "Rh": -1.8}, "mean_basin_volumes_Å3": {"Mg": 7.5, "Fe": 11.4, "Rh": 26.2}}, "structure": {"origin_choice": 2, "cell": {"a": 3.008, "c": 9.961}, "sites": [["Mg", "2c", 0.25, 0.25, 0.121], ["Fe", "2c", 0.25, 0.25, 0.426], ["Rh", "2c", 0.25, 0.25, 0.7151]], "relaxed_in": "r²SCAN", "starting_structure": "a calculated one from the Open Quantum Materials Database"}, "ground_state": {"method": "r²SCAN", "program": "our DFT code", "energy_above_hull_meV_per_atom": 39, "magnetic_order": "ferromagnetic"}, "run_times": {"this_property": ["Our DFT code, r²SCAN single point with Bader charges (6 atoms, 1,024 k-points, spin-polarised): 50 s on 4 vCPUs (AMD EPYC)."]}}